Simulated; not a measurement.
{"formula": "Y2Ir5InSi2", "space_group": "P4/mbm", "property": "electric field gradients and quadrupole couplings", "method": {"name": "r²SCAN", "program": "dft", "known_error": "These runs use's own PAW data, which differ from the ground state's."}, "notes": ["The gradients are for atoms at rest. Vzz is the tensor's principal value of largest size. A coupling is the size of eQVzz/h, for the isotope's tabulated quadrupole moment Q (Stone, IAEA, INDC(NDS)-0833, 2021). A site's number counts its element's sites in the structure's order.", "Spin–orbit coupling is left out, which can move the gradients at and beside Ir and In. In our tests it moved some heavy elements' by next to nothing, and Bi's in Bi₂Se₃ by over half."], "caution": "Some of these results are doubtful; see the notes after them.", "values": {"sites": {"Y": {"Vzz_1e21_V_per_m2": -2.91, "asymmetry": 0.8}, "Ir1": {"Vzz_1e21_V_per_m2": 14.3, "asymmetry": 0.55, "Vzz_axis": "along c", "isotope": "191Ir", "quadrupole_coupling_size_MHz": 281, "highest_NQR_line_MHz": 148}, "Ir2": {"Vzz_1e21_V_per_m2": 11.8, "asymmetry": 0.72, "Vzz_axis": "along c", "isotope": "191Ir", "quadrupole_coupling_size_MHz": 233, "highest_NQR_line_MHz": 126}, "In": {"Vzz_1e21_V_per_m2": 3.95, "asymmetry": 0.0, "isotope": "115In", "quadrupole_coupling_size_MHz": 73.8, "highest_NQR_line_MHz": 12.3}, "Si": {"Vzz_1e21_V_per_m2": -1.61, "asymmetry": 0.58}}}, "structure": {"cell": {"a": 9.736, "c": 3.536}, "sites": [["Y", "4g", 0.1762, 0.6762, 0], ["Ir", "2c", 0, 0.5, 0.5], ["Ir", "8j", 0.0687, 0.2181, 0.5], ["In", "2a", 0, 0, 0], ["Si", "4g", 0.378, 0.878, 0]], "relaxed_in": "r²SCAN", "starting_structure": "a calculated one from the Alexandria database"}, "ground_state": {"method": "r²SCAN", "program": "dft", "energy_above_hull_meV_per_atom": 52, "magnetic_order": "none"}, "notes_on_the_results": {"notes": ["At Ir2, a coarser mesh of k-points changes the gradient by 5%.", "By Löwdin's projections in the DFT code, Ir1's d orbitals hold 8.10 electrons, and dxy + dx²−y² − (dxz + dyz)/2 − dz² is −0.04, with z along the axis of Vzz; Ir2's d orbitals hold 8.12 electrons, and dxy + dx²−y² − (dxz + dyz)/2 − dz² is −0.05, with z along the axis of Vzz. These counts move charge from anions to cations, so they compare only between sites with like neighbours, and to about 0.03 electron. A positive imbalance makes Vzz more positive, but uneven p orbitals, which aren't counted, often outweigh it.", "The gradient at Ir1 and Ir2 is less sure than the known error says.", "At Y, In and Si, a coarser mesh of k-points may change the gradient by up to a quarter, or by 0.04 × 10²¹ V/m² where it is small."]}, "run_times": {"this_property": ["r²SCAN single point with electric field gradients (20 atoms, 550 k-points): 2.7 min on 4 vCPUs (Intel Xeon).", "r²SCAN single point with electric field gradients on a coarser k-mesh as a check (20 atoms, 252 k-points): 37 s on 4 vCPUs (Intel Xeon).", "r²SCAN single point (20 atoms, 252 k-points): 27 s on 16 vCPUs (Intel Xeon).", "Together these used 21 vCPU-minutes."]}}